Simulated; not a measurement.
{"formula": "Ag6GeF12", "space_group": "R-3", "property": "orbital make-up of the electronic states", "method": {"name": "r²SCAN, with Löwdin's projections of the states", "program": "our DFT code", "known_error": "In our tests on 61 crystals, our DFT code and VASP agreed within 0.05 eV on a centre and 1 point on a share nine times in ten, but another choice of orbitals often changes a share by 10 to 60% of itself, and typically moves a centre by 0.1 eV, or by 0.3 for an early metal's d and 0.7 for a metal's p."}, "notes": ["Our DFT code projects the states on free atoms' orbitals, made orthogonal by Löwdin's method, and our own script averages over energy, so counts and shares are approximate.", "A shell's centre is the mean energy of the middle 80% of its filled states, over all its element's atoms, and its marks are the means around their 10% and 90% points. Its count includes its share of the bonds, so a formally empty shell has one too.", "What a shell has below the lowest energy that is counted, as in the 2s bands of N, O and F, is left out, so its count can be short.", "Energies are from the Fermi level, and states are counted down to −12 eV, or −17 for Ge 4s. A shell may have gaps between its marks, so its centre is a mean and needn't be a level. Weight in a distant band can pull a mark far out, and the centre too.", "Densities of states are of both spins, and are converged to about 5%, except beside narrow peaks and in dips. Those at the Fermi level are averaged over about 0.1 eV, so beside a steep edge they take in its tail.", "The rest of the states lies in shells that aren't named, such as most elements' outer s, or in no orbital, as between the atoms. Most metals' empty p shells aren't projected on, so their neighbours' counts and shares take in part of that weight.", "The remaining notes are on the crystal's structure and ground state.", "Without a U, r²SCAN can turn an insulating oxide or halide with moments into a metal.", "r²SCAN can give a metal moments that are too large, or that the real one lacks, and can choose the wrong order."], "caution": "The crystal's structure or ground state is in some doubt; see the notes after the results.", "structure": {"cell": {"a": 9.981, "c": 9.678}, "sites": [["Ag", "18f", 0.0423, 0.2475, 0.6513], ["Ge", "3a", 0, 0, 0], ["F", "18f", 0.0229, 0.2333, 0.3988], ["F", "18f", 0.06, 0.1701, 0.8939]], "relaxed_in": "r²SCAN", "starting_structure": "a calculated one from the Open Quantum Materials Database"}, "values": {"filled_shells": {"Ag 4d": {"electrons_per_atom": 9.7, "centre_eV": -1.74, "lower_mark_eV": -4.0, "upper_mark_eV": -0.7}, "Ge 4s": {"electrons_per_atom": 0.5, "centre_eV": -9.41, "lower_mark_eV": -9.5, "upper_mark_eV": -8.9}, "Ge 4p": {"electrons_per_atom": 0.7, "centre_eV": -6.65, "lower_mark_eV": -6.9, "upper_mark_eV": -4.8}, "F 2p": {"electrons_per_atom": 5.7, "centre_eV": -4.46, "lower_mark_eV": -6.1, "upper_mark_eV": -2.3}}, "states_at_the_fermi_level_per_eV_per_atom": 0.41, "mean_states_per_eV_per_atom_in_ranges_from_the_fermi_level": {"−1.5 to 0 eV": 0.84, "−0.3 to 0 eV": 0.37, "0 to 0.3 eV": 0.34, "0 to 1.5 eV": 0.068}, "shares_at_the_fermi_level_percent": {"Ag 4d": 68, "F 2p": 28, "the rest": 5}, "states_at_the_fermi_level_per_eV_per_atom_of_its_element": {"Ag 4d": 0.87, "Ge 4s": 0.006, "Ge 4p": 0.007, "F 2p": 0.18}}, "ground_state": {"method": "r²SCAN", "program": "our DFT code", "energy_above_hull_meV_per_atom": 4, "magnetic_order": "ferromagnetic", "kind_of_order_is_decided_in_this_method": false}, "notes_on_the_results": {"notes": ["Within 1.5 eV of the Fermi level the density of states, per eV and atom and averaged over about 0.1 eV, is highest (2.11) at the lower end of that range. Within 1.5 eV of the Fermi level it is lowest (0.000) at +1.05 eV.", "The remaining notes are on the crystal's structure and ground state.", "The magnetic order is undecided, since the lowest states are too close to rank with confidence.", "The ground state's Fermi level lies about 0.3 eV below a gap of about 1.5 eV, with 2 holes between them for every 19 atoms."]}, "run_times": {"this_property": ["Our DFT code, r²SCAN single point with density of states (19 atoms, 6×6×6 k-mesh, 10×10×10 k-mesh for the density of states, spin-polarised): 99 s on 16 vCPUs (AMD EPYC)."]}}